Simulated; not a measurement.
{"formula": "Na3CuSnSe4", "space_group": "P2_1/c", "property": "orbital make-up of the electronic states", "method": {"name": "r²SCAN+rVV10, with Löwdin's projections of the states", "program": "our DFT code", "known_error": "In our tests on 61 crystals, our DFT code and VASP agreed within 0.05 eV on a centre and 1 point on a share nine times in ten, but another choice of orbitals often changes a share by 10 to 60% of itself, and typically moves a centre by 0.1 eV, or by 0.3 for an early metal's d and 0.7 for a metal's p."}, "notes": ["Our DFT code projects the states on free atoms' orbitals, made orthogonal by Löwdin's method, and our own script averages over energy, so counts and shares are approximate.", "A shell's centre is the mean energy of the middle 80% of its filled states, over all its element's atoms, and its marks are the means around their 10% and 90% points. Its count includes its share of the bonds, so a formally empty shell has one too.", "Energies are from the valence-band top, and states are counted down to −12 eV, or −17 for Sn 5s, Sn 5p and Se 4p. A shell may have gaps between its marks, so its centre is a mean and needn't be a level. Weight in a distant band can pull a mark far out, and the centre too.", "The shares of the highest filled and the lowest empty state are means over any states that are degenerate with them. Those within 0.3 eV can differ, since a flatter band nearby can outweigh that state.", "The rest of the states lies in shells that aren't named, such as most elements' outer s, or in no orbital, as between the atoms. At the lowest empty state it is so large that the named shells are a poor description. Most metals' empty p shells aren't projected on, so their neighbours' counts and shares take in part of that weight.", "These states are calculated without spin–orbit coupling, which would split Se 4p and Sn 5p.", "The remaining notes are on the crystal's structure and ground state.", "r²SCAN+rVV10 puts Cu's and Ag's filled d levels too high, so such a compound's gap is typically 0.6 to 1.1 eV too narrow, and can close."], "structure": {"cell": {"a": 6.845, "b": 10.13, "c": 14.478, "beta": 117.68}, "sites": [["Na", "4e", 0.1005, 0.1192, 0.125], ["Na", "4e", 0.2446, 0.606, 0.0158], ["Na", "4e", 0.3172, 0.1363, 0.8767], ["Cu", "4e", 0.1159, 0.6073, 0.2103], ["Sn", "4e", 0.3914, 0.6376, 0.8044], ["Se", "4e", 0.1159, 0.6795, 0.6146], ["Se", "4e", 0.2127, 0.1011, 0.6585], ["Se", "4e", 0.2742, 0.0744, 0.358], ["Se", "4e", 0.3577, 0.6596, 0.3995]], "relaxed_in": "r²SCAN+rVV10", "starting_structure": "a measured one from the Crystallography Open Database"}, "values": {"filled_shells": {"Cu 3d": {"electrons_per_atom": 9.8, "centre_eV": -1.32, "lower_mark_eV": -2.8, "upper_mark_eV": -0.3}, "Sn 5s": {"electrons_per_atom": 1.3, "centre_eV": -8.43, "lower_mark_eV": -13.6, "upper_mark_eV": -6.0}, "Sn 5p": {"electrons_per_atom": 2.1, "centre_eV": null, "lower_mark_eV": null, "upper_mark_eV": -2.4}, "Se 4p": {"electrons_per_atom": 4.9, "centre_eV": -2.57, "lower_mark_eV": -4.7, "upper_mark_eV": -0.7}}, "shares_within_0.3_eV_of_the_valence_band_top_percent": {"Se 4p": 47, "Cu 3d": 47, "Sn 5p": 1, "the rest": 4}, "shares_within_0.3_eV_of_the_conduction_band_bottom_percent": {"Se 4p": 41, "Sn 5s": 19, "Cu 3d": 2, "the rest": 39}, "shares_of_the_highest_filled_state_percent": {"Se 4p": 56, "Cu 3d": 40, "Sn 5p": 1, "the rest": 4}, "shares_of_the_lowest_empty_state_percent": {"Se 4p": 32, "Sn 5s": 16, "Cu 3d": 1, "the rest": 51}}, "ground_state": {"method": "r²SCAN+rVV10", "program": "our DFT code", "energy_above_hull_meV_per_atom": 21, "magnetic_order": "none"}, "notes_on_the_results": {"notes": ["Part of Sn 5p lies far down, among the s bands, which pull its lower mark down to −12.8 eV, and can pull its centre too, which comes out at −5.57 eV, so neither is given as a value."]}, "run_times": {"this_property": ["Our DFT code, r²SCAN+rVV10 single point with density of states (36 atoms, 36 k-points, 240-point k-mesh for the density of states): 5.0 min on 16 vCPUs (Intel Xeon)."]}}